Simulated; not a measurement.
{"formula": "Sc3In", "space_group": "Pmmn", "property": "relaxed structure and formation energy", "method": {"name": "r²SCAN", "program": "dft", "known_error": "On alloys and other crystals with few anions or none in our tests, it missed measured formation enthalpies by 0.05 eV per atom and volumes by 1.5% on average. Its competing phases and elements may have used any of our builds. Put on one zero, their energies agreed within 0.13 meV per atom in nine of ten, but about one magnetic run in fifty ended in another state."}, "notes": ["A learned potential took the relaxation's first steps, and DFT finished it. No distortion of lower symmetry was looked for, except any that an order of spins or orbitals brings, so the crystal may be unstable against one.", "The hull is built from a list of measured and predicted phases of these elements, in the same method. Most of those were relaxed by a learned potential and then loosely by DFT, which in a few left the potential's cell as it was.", "In our tests the cohesive energies of 22 transition metals missed by 0.4 eV per atom on average, and a compound carries its elements' errors in proportion.", "The states at the Fermi level are averaged over about 0.1 eV.", "A label such as Sc1 counts that element's sites, in the structure's order.", "The formation energy is relative to hcp Sc (ferromagnetic in r²SCAN, unlike the real metal; the moments lower that metal by about 40 meV per Sc atom) and tetragonal In.", "r²SCAN can give a metal moments that are too large, or that the real one lacks, and can choose the wrong order."], "caution": "Some of these results are doubtful; see the notes after them.", "values": {"formation_energy_eV_per_atom": -0.345, "energy_above_hull_meV_per_atom": 36, "cohesive_energy_eV_per_atom": 3.97, "band_gap_eV": 0.0, "states_at_fermi_level_per_eV_per_atom": 0.66, "unenhanced_sommerfeld_coefficient_mJ_per_K2_per_mol_of_atoms": 1.55, "density_g_per_cm3": 4.47, "volume_Å3_per_atom": 23.2, "magnetic_order": "ferromagnetic", "kind_of_order_is_decided_in_this_method": true, "net_moment_μB_per_formula_unit": 1.92, "dimensions_of_bonding": 3, "is_polar": false, "nearest_neighbours_Å": {"Sc–Sc": 3.11, "Sc–In": 3.12}, "neighbours": {"Sc1": "4 In (2 at 3.12 and 2 at 3.15 Å) and 8 Sc (2 at 3.15, 4 at 3.25 and 2 at 3.35 Å) [anticuboctahedron]", "Sc2": "8 Sc at 3.11 to 3.35 Å and 4 In (2 at 3.18, 1 at 3.22 and 1 at 3.31 Å) [anticuboctahedron]", "In": "12 Sc at 3.12 to 3.31 Å [anticuboctahedron]"}, "lowest_mixture_of_other_formulas": [{"formula": "Sc2In", "space_group": "P6_3/mmc", "share_of_atoms": 0.75, "formation_energy_eV_per_atom": -0.477, "structure_is_from": "the Materials Project"}, {"formula": "Sc", "share_of_atoms": 0.25}], "energy_above_that_mixture_meV_per_atom": 12}, "measured": ["Measured on Sc3In (hexagonal, P63/mmc): density 4.38 g/cm³.", "Measured on Sc3In (hexagonal, P63/mmc): saturation moment per atom 0.045 μB.", "Measured on Sc3In (P63/mmc): saturation moment per atom 0.05 μB.", "Measured on Sc3In (P63/mmc): saturation moment per atom 0.0413 μB.", "Measured on Sc3In (P63/mmc): volume 23.13 Å³/atom (diffraction)."], "structure": {"origin_choice": 2, "cell": {"a": 5.174, "b": 6.292, "c": 5.7}, "sites": [["Sc", "2a", 0.25, 0.25, 0.139], ["Sc", "4e", 0.25, 0.0029, 0.6586], ["In", "2b", 0.25, 0.75, 0.1676]], "relaxed_in": "r²SCAN", "before_relaxation": {"source": "a calculated one from the Open Quantum Materials Database", "space_group": "Pmmn", "origin_choice": 2, "cell": {"a": 5.105, "b": 6.249, "c": 5.773}, "sites": [["Sc", "2a", 0.25, 0.25, 0.1383], ["Sc", "4e", 0.25, 0.0041, 0.6511], ["In", "2b", 0.25, 0.75, 0.1621]]}}, "notes_on_the_results": {"notes": ["The crystal lies 36 meV per atom above another structure of this formula, a measured one (COD 2310365) in space group P6_3/mmc. That structure has a formation energy of −0.382 eV per atom and 23.1 Å³ per atom, and is listed with 8 atoms in its primitive cell. On its own mesh of k-points, that structure's gap is zero in r²SCAN."]}, "run_times": {"relaxation_and_ground_state": ["The learned potential PET-MAD, first guess at the structure, which DFT may not use (8 atoms): 13 s on 4 vCPUs (Intel Xeon).", "r²SCAN single point, 12 runs (8 atoms): from 8 s (180 k-points, light settings) to 72 s (180 k-points, spin-polarised, light settings) on 4 vCPUs (AMD EPYC), summing to 4.8 min.", "r²SCAN single point, 14 runs (spin-polarised): from 8 s (16 atoms, 100 k-points, light settings) to 22 s (16 atoms, 252 k-points) on 16 vCPUs, summing to 3.2 min.", "r²SCAN relaxation, 2 runs (spin-polarised): 20 s (8 atoms, 192 k-points, 6 steps) and 23 s (16 atoms, 108 k-points, 5 steps) on 16 vCPUs.", "r²SCAN single point with band energies (8 atoms, 504 k-points, bands at 220 k-points, spin-polarised): 18 s on 16 vCPUs (AMD EPYC).", "Together these used 88 vCPU-minutes."]}}